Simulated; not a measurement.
{"material": "amorphous HfO₂", "defect": "B in place of Hf", "method": "These results are calculated by density functional theory, in the hybrid HSE06 unless a key names another functional. The film is modelled by 6 periodic cells, with no surface, which were chosen from 12 for a low energy and a wide gap. First the learned potential PET-MAD-S 1.6 quenched them from the melt at about 70 K/ps, with springs to keep hot anions from pairing. r²SCAN then aged each by keeping whichever of over 100 local disturbances lowered it, and r²SCAN+rVV10 relaxed it to zero stress. Plain r²SCAN then relaxed its atoms once more. Each site is a random Hf atom of a cell. The film only relaxes about the defect, and isn't melted or annealed with it, so an impurity that was there during growth may be bonded otherwise. Our plane-wave PAW DFT code relaxed each charge at fixed volume and spin, first in r²SCAN (500 eV) from distorted starts and from the neighbouring charges' structures, and then in HSE06 (450 eV) from the best of those, at Γ. Spin–orbit coupling and zero-point motion are left out. Charged cells have Kumagai and Oba's correction, and vertical levels that of Gake et al., both in our own code, with the film's dielectric constants from perturbation theory in r²SCAN, at Γ in one to three of its cells.", "known_error": "In our tests, mostly on vacancies, H and main-group guests in oxides and nitrides, a site's thermodynamic level in HSE06 moved by 0.05 eV in VASP at the same structures (root mean square), by 0.2 in a cell four times as large, and by 0.2 with 60% more starts, which moved a mean of six sites by 0.1. Most hardly moved, and a few by 1 eV or more. Those starts moved HSE06's vertical levels by 0.4 eV, and formation energies in both HSE06 and r²SCAN by 0.2, apart from two sites in Si₃N₄. Where we compared them, HSE06's gaps of such cells lay from about 1.5 eV under measured ones (SiO₂ and AlN) to about 1 over (Nb₂O₅), so whether a level near an edge is in a real film's gap isn't settled.", "check_against_measurements": "In HSE06, eleven vertical levels in amorphous oxides were 0.9 eV from measured absorption, photoemission and detrapping energies (root mean square), which misses our bar of 0.6, though an absorption also has the attraction that these leave out. The error in a change was 1.2 eV, against 2.1 for predicting none. HSE06's thermodynamic levels in two silicate glasses failed against redox potentials in melts: under 80% of pairs were in order, and changes were worse than predicting none. A melt compensates each charge and these cells don't, and the errors follow the defect's charge, by about 1 eV for each unit.", "definitions": "A level is the Fermi level at which two relaxed charges are equal in energy, whatever barrier lies between them. A vertical level keeps the atoms of its first charge, and has no attraction between electron and hole. Each method's edges are its own highest filled and lowest empty levels of the same cell with nothing added. They can be tail states, and they and the film's own traps can lie on the miscoordinated atoms that a fast quench leaves. U is the level at which a charge gains an electron less that at which it loses one. It is given only at sites where every carrier is on or beside the defect, and the spin on the B changes in both steps with no bond between anions made or broken, so its mean needn't be the difference of the mean levels. A carrier counts as spread if under about half of it lies in a sphere of 15 atoms' volume. So small a cell can't hold a shallow, hydrogen-like state. A state with no unpaired electron is spin-restricted. Each method has its own state of each charge, which is the lowest that it found, except that one with a spread carrier has to be 0.7 eV lower to count, and one with a carrier trapped elsewhere 0.5 eV. Charges that weren't tried can be lower, as the film itself can trap further carriers. A bond is any contact within 0.45 Å of the covalent radii's sum that no third atom bridges at over 80°. Formation energies have the Fermi level at the method's own valence edge, and exchange atoms with α-rhombohedral B and hcp Hf. They leave out what the glass itself gained, where undoing the defect shows a gain. If the B held all the change, its formal valence would be the charge plus 4. An atom's spin or share is that in its Voronoi cell.", "charges_tried": ["0", "−1"], "site": "3 of 6", "place_angstrom": [4.87, 4.41, 1.29], "bonds_of_the_Hf_that_was_there_in_r2scan": "O at 2.00, O at 2.03, O at 2.09, O at 2.10, O at 2.19, O at 2.27 Å", "the_host_cells_atoms_by_number_of_bonds_in_r2scan": {"Hf": {"5": 1, "6": 13, "7": 21, "8": 1}, "O": {"2": 1, "3": 49, "4": 21, "5": 1}}, "structure_before_relaxing_made_from_the_r2scan_host": {"lattice_angstrom": [[10.938, -0.028, -0.03], [-0.025, 11.198, -0.152], [-0.032, -0.155, 10.97]], "positions_angstrom": {"Hf1": [6.68, 6.66, 3.52], "Hf2": [5.98, 1.16, 1.39], "Hf3": [10.53, 9.28, 6.73], "Hf4": [8.79, 0.35, 9.76], "Hf5": [5.12, 8.15, 1.07], "Hf6": [5.06, 5.29, 9.14], "Hf7": [2.03, 9.23, 1.51], "Hf8": [10.78, 1.2, 7.3], "Hf9": [0.88, 11.02, 4.26], "Hf10": [2.1, 4.07, 8.31], "Hf11": [7.64, 8.37, 9.2], "Hf12": [6.44, 10.15, 6.79], "Hf13": [2.28, 2.23, 1.56], "Hf14": [10.41, 8.07, 0.11], "Hf15": [1.04, 5.84, 5.53], "Hf16": [5.57, 2.1, 8.78], "Hf17": [10.15, 6.3, 8.27], "Hf18": [4.31, 5.18, 5.21], "Hf19": [6.79, 6.37, 6.71], "Hf20": [10.22, 4.42, 2.96], "Hf21": [9.7, 7.99, 3.35], "Hf22": [2.2, 5.89, 10.92], "Hf23": [1.15, -0.02, 10.28], "Hf24": [4.48, 10.11, 9.85], "Hf25": [7.17, 3.62, 3.73], "Hf26": [3.73, 8.35, 4.34], "Hf27": [1.99, 2.65, 5.27], "Hf28": [8.8, 1.16, 4.87], "Hf29": [8.14, 5.59, 0.51], "Hf30": [3.17, 10.43, 6.83], "Hf31": [6.45, 10.24, 3.34], "Hf32": [9.12, 10.87, 1.59], "Hf33": [5.0, 1.33, 5.14], "Hf34": [8.44, 3.49, 8.12], "Hf35": [10.64, 3.07, 10.77], "O36": [4.13, 3.11, 4.81], "O37": [10.12, 0.3, 3.44], "O38": [2.72, 10.81, 8.86], "O39": [5.93, 8.7, 10.24], "O40": [3.45, 8.84, 10.97], "O41": [2.77, 8.72, 6.07], "O42": [6.44, 3.84, 8.11], "O43": [6.55, 6.6, 8.76], "O44": [6.88, 2.2, 5.1], "O45": [9.47, 10.98, 6.2], "O46": [2.85, 4.48, 1.15], "O47": [9.28, 4.02, 1.08], "O48": [10.67, 6.25, 3.95], "O49": [9.57, 6.83, 1.56], "O50": [7.49, 10.39, 8.51], "O51": [5.23, 0.78, 10.31], "O52": [7.72, 0.53, 11.42], "O53": [2.3, 9.81, 3.5], "O54": [0.19, 7.32, 6.65], "O55": [2.79, 6.46, 4.64], "O56": [10.61, 10.83, 8.56], "O57": [3.47, 7.97, 2.3], "O58": [5.57, 10.28, 1.34], "O59": [8.95, 9.64, -0.3], "O60": [5.37, 0.91, 7.2], "O61": [8.14, 7.46, 4.57], "O62": [7.1, 8.33, 7.02], "O63": [10.7, 9.17, 4.68], "O64": [1.09, 4.36, 10.06], "O65": [9.1, 3.02, 3.86], "O66": [0.47, 6.8, 9.77], "O67": [8.19, 9.33, 2.62], "O68": [4.89, 10.07, 5.2], "O69": [5.29, 7.09, 5.11], "O70": [1.27, 7.32, 1.15], "O71": [0.41, 4.92, 7.39], "O72": [1.51, 1.97, 10.61], "O73": [8.54, 5.43, 7.22], "O74": [4.37, 6.29, 0.14], "O75": [7.69, 0.67, 2.88], "O76": [10.01, 2.09, 9.04], "O77": [4.01, 3.38, 8.98], "O78": [9.32, 4.5, 9.63], "O79": [0.77, 4.07, 4.46], "O80": [5.13, 5.16, 3.13], "O81": [9.46, 8.28, 8.15], "O82": [4.26, 2.41, 1.27], "O83": [7.54, 1.86, 9.11], "O84": [6.68, 6.8, 1.4], "O85": [0.9, 9.48, -0.3], "O86": [7.26, 10.9, 5.1], "O87": [6.61, 5.03, 5.09], "O88": [9.15, 2.34, 6.62], "O89": [2.61, 4.49, 6.27], "O90": [5.66, 8.41, 3.12], "O91": [1.95, 1.58, 3.46], "O92": [3.05, 0.81, 5.67], "O93": [2.23, 11.33, 0.97], "O94": [5.2, 0.71, 3.31], "O95": [0.23, 1.56, 5.35], "O96": [3.02, 5.78, 8.99], "O97": [1.09, 10.68, 6.47], "O98": [4.92, 5.58, 7.08], "O99": [10.31, 0.84, 0.31], "O100": [0.56, 3.38, 1.78], "O101": [10.72, 9.29, 1.93], "O102": [6.3, 4.62, -0.23], "O103": [8.11, 5.24, 2.87], "O104": [4.79, 9.66, 7.92], "O105": [6.48, 3.09, 1.97], "O106": [8.74, 6.89, 10.13], "O107": [1.59, 2.31, 7.4], "B108": [4.87, 4.41, 1.29]}}, "gap_in_hse06_ev": 5.76, "gap_in_r2scan_ev": 4.62, "levels": [{"charges": "0/−1", "above_valence_edge_in_hse06_ev": 1.22, "below_conduction_edge_in_hse06_ev": 4.54, "above_valence_edge_in_r2scan_ev": 0.5, "notes_on_hse06": ["Here a carrier lies mainly on the film's atoms beyond the defect's first neighbours at charge 0, in a trap that the film has anyway or that the defect made."]}], "states_in_hse06": [{"charge": "0", "unpaired_electrons": 1, "carriers": "some trapped elsewhere in the film", "lowest_of_the_charges_tried_at_fermi_levels": "below 1.22 eV", "formation_energy_in_r2scan_ev": 6.54, "bonds_of_the_added_B": "O at 1.36, O at 1.37, O at 1.40 Å", "atoms_with_most_spin": [{"atom": "O80", "spin": 0.62, "from_the_added_atom_angstrom": 3.3, "bonds": "Hf at 2.15, Hf at 2.19, Hf at 2.23 Å"}, {"atom": "O87", "spin": 0.38, "from_the_added_atom_angstrom": 5.3, "bonds": "Hf at 2.16, Hf at 2.17, Hf at 2.26, Hf at 2.38 Å"}], "other_minima": [{"uncorrected_energy_over_this_in_hse06_ev": 0.44, "unpaired_electrons": 1}, {"uncorrected_energy_over_this_in_hse06_ev": 0.73, "unpaired_electrons": 1}], "unpaired_electrons_tried_in_either_method": [1], "starts": {"HSE06": 3, "r²SCAN": 11}, "largest_force_ev_per_angstrom": 0.026, "relaxed_positions_of_atoms_that_moved_over_0.15_angstrom": {"Hf16": [5.5, 2.21, 8.89], "Hf25": [7.16, 3.62, 3.53], "Hf29": [8.33, 5.71, 0.66], "O40": [3.49, 9.05, 11.05], "O42": [6.46, 3.93, 8.34], "O46": [3.11, 4.42, 0.85], "O47": [9.41, 4.07, 1.13], "O74": [4.31, 6.62, -0.15], "O77": [3.89, 3.32, 8.48], "O80": [5.41, 4.98, 3.39], "O86": [7.16, 11.02, 5.11], "O102": [5.19, 3.93, -0.34], "O105": [6.77, 2.99, 1.77], "B108": [4.23, 3.68, 0.61]}}, {"charge": "−1", "unpaired_electrons": 0, "lowest_of_the_charges_tried_at_fermi_levels": "above 1.22 eV", "formation_energy_in_r2scan_ev": 7.05, "correction_included_in_hse06_ev": 0.42, "bonds_of_the_added_B": "O at 1.36, O at 1.37, O at 1.40 Å", "unpaired_electrons_tried_in_either_method": [0], "starts": {"HSE06": 1, "r²SCAN": 8}, "largest_force_ev_per_angstrom": 0.039, "relaxed_positions_of_atoms_that_moved_over_0.15_angstrom": {"Hf16": [5.51, 2.2, 8.9], "Hf25": [7.03, 3.7, 3.6], "Hf29": [8.33, 5.7, 0.67], "O40": [3.49, 9.05, 11.05], "O42": [6.47, 3.93, 8.35], "O46": [3.1, 4.4, 0.83], "O47": [9.39, 4.05, 1.16], "O74": [4.29, 6.62, -0.15], "O77": [3.89, 3.32, 8.5], "O78": [9.25, 4.46, 9.77], "O80": [5.33, 5.03, 3.31], "O86": [7.13, 11.01, 5.12], "O87": [6.76, 5.07, 5.21], "O102": [5.21, 3.94, -0.32], "O105": [6.78, 2.97, 1.83], "B108": [4.24, 3.69, 0.63]}}]}